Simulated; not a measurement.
{"formula": "Ba3OS2", "space_group": "C2/c", "property": "refractive index and optical absorption", "method": {"name": "r²SCAN+rVV10 by independent particles, moved to HSE06's gap, without excitons, local fields, phonons or spin–orbit coupling", "program": "dft", "known_error": "In our tests on 54 crystals with direct gaps over 1.2 eV, it missed the refractive index measured below the gap by 3% on average, while Abbe numbers were about a quarter too high, and absorption near the edge was often only half the measured."}, "notes": ["The onsets share the error of HSE06's gap. In our tests on 150 semiconductors to which it gave 1 to 4 eV, HSE06 missed the measured gap by 0.3 eV on average, and was up to about 1 eV too narrow in ionic ones.", "Coordinates of k are in the reciprocal axes of the conventional cell.", "The remaining notes are on the crystal's structure and ground state.", "The gap in r²SCAN+rVV10 is typically 20 to 30% too narrow, by our tests."], "values": {"refractive_index_at_long_wavelengths": 2.04, "electronic_permittivity": 4.17, "refractive_index_at_589_nm": 2.12, "refractive_index_at_589_nm_by_polarisation": {"perpendicular to the bc plane": 2.11, "along b": 2.12, "along c": 2.13}, "birefringence_at_long_wavelengths": 0.021, "birefringence_at_589_nm": 0.022, "abbe_number": 18, "onset_of_direct_absorption_at_1_per_μm_eV": 3.96, "onset_above_band_gap_eV": 0.11, "onset_of_direct_absorption_at_10_per_μm_eV": 4.21, "direct_absorption_at_589_nm_per_μm": 0, "efficiency_of_an_ideal_solar_cell_0.5_μm_thick_by_direct_absorption_percent": 0.1}, "structure": {"cell": {"a": 6.846, "b": 13.933, "c": 15.253, "beta": 95.2}, "sites": [["Ba", "4e", 0, 0.0217, 0.25], ["Ba", "4e", 0, 0.3953, 0.25], ["Ba", "8f", 0.1766, 0.3195, 0.8698], ["Ba", "8f", 0.2323, 0.0969, 0.5274], ["O", "8f", 0.22, 0.4938, 0.8432], ["S", "8f", 0.24, 0.102, 0.9278], ["S", "8f", 0.2217, 0.2094, 0.3429]], "relaxed_in": "r²SCAN+rVV10", "starting_structure": "a calculated one from the Alexandria database"}, "ground_state": {"method": "r²SCAN+rVV10", "program": "dft", "energy_above_hull_meV_per_atom": 107, "magnetic_order": "none"}, "notes_on_the_results": {"notes": ["Every transition is moved up by 0.72 eV, which makes the least direct gap 3.87 eV, as in HSE06. That is also its band gap, to within 0.02 eV.", "The transition across r²SCAN+rVV10's least direct gap, at a point near k = (0, 0.8, 0), is weak: its Kane energy 2|p|²/m is 0.04 eV, as a mean over polarisations. The first transition at that point whose mean Kane energy is 1 eV or more lies 0.82 eV higher.", "Some polarisation reaches 1 per μm at 3.93 eV, and at 4.03 eV all of them do, a spread of 0.10 eV. The first polarisation lies at 20° from c and the last nearly perpendicular to the bc plane, 67° apart.", "Up to 11 eV, the mean ε₂, smoothed by 0.1 eV, has a peak of 5.4 at 5.9 eV."]}, "run_times": {"this_property": ["HSE06 single point with band energies (24 atoms, 12 k-points, bands at 6 k-points): 69 s on 32 vCPUs (Intel Xeon).", "r²SCAN+rVV10 single point with independent-particle optics (24 atoms, 24 k-points, 283 bands, k·p interpolation between the k-points): 42 s on 16 vCPUs (AMD EPYC).", "r²SCAN+rVV10 single point with independent-particle optics (24 atoms, 24 k-points, 1 k-point for the optics, 113 empty bands): 26 s on 16 vCPUs (AMD EPYC).", "Together these used 55 vCPU-minutes."]}}